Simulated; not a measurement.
{"formula": "YZrRu2", "space_group": "Fm-3m", "property": "orbital make-up of the electronic states", "method": {"name": "r²SCAN, with Löwdin's projections of the states", "program": "our DFT code", "known_error": "In our tests on 61 crystals, our DFT code and VASP agreed within 0.05 eV on a centre and 1 point on a share nine times in ten, but another choice of orbitals often changes a share by 10 to 60% of itself, and typically moves a centre by 0.1 eV, or by 0.3 for an early metal's d and 0.7 for a metal's p."}, "notes": ["Our DFT code projects the states on free atoms' orbitals, made orthogonal by Löwdin's method, and our own script averages over energy, so counts and shares are approximate.", "A shell's centre is the mean energy of the middle 80% of its filled states, over all its element's atoms, and its marks are the means around their 10% and 90% points. Its count includes its share of the bonds, so a formally empty shell has one too.", "Energies are from the Fermi level, and states are counted down to −12 eV, or −17 for Y 4d and Zr 4d. A shell may have gaps between its marks, so its centre is a mean and needn't be a level. Weight in a distant band can pull a mark far out, and the centre too.", "Densities of states are of both spins, and are converged to about 5%, except beside narrow peaks and in dips. Those at the Fermi level are averaged over about 0.1 eV, so beside a steep edge they take in its tail.", "The rest of the states lies in shells that aren't named, such as most elements' outer s, or in no orbital, as between the atoms. Most metals' empty p shells aren't projected on, so their neighbours' counts and shares take in part of that weight.", "The d shell of Y is wide enough to take in part of the neighbours' states, so its weight in the filled states and at the Fermi level can be too high."], "structure": {"cell": {"a": 6.64}, "sites": [["Y", "4a", 0, 0, 0], ["Zr", "4b", 0.5, 0.5, 0.5], ["Ru", "8c", 0.25, 0.25, 0.25]], "relaxed_in": "r²SCAN", "starting_structure": "a calculated one from the Materials Project"}, "values": {"filled_shells": {"Y 4d": {"electrons_per_atom": 2.2, "centre_eV": -2.21, "lower_mark_eV": -3.6, "upper_mark_eV": -0.6}, "Zr 4d": {"electrons_per_atom": 2.8, "centre_eV": -2.19, "lower_mark_eV": -3.5, "upper_mark_eV": -0.7}, "Ru 4d": {"electrons_per_atom": 7.4, "centre_eV": -1.91, "lower_mark_eV": -3.2, "upper_mark_eV": -0.8}}, "states_at_the_fermi_level_per_eV_per_atom": 0.4, "mean_states_per_eV_per_atom_in_ranges_from_the_fermi_level": {"−1.5 to 0 eV": 1.27, "−0.3 to 0 eV": 0.51, "0 to 0.3 eV": 0.33, "0 to 1.5 eV": 0.42}, "shares_at_the_fermi_level_percent": {"Ru 4d": 39, "Zr 4d": 21, "Y 4d": 14, "the rest": 26}, "states_at_the_fermi_level_per_eV_per_atom_of_its_element": {"Y 4d": 0.23, "Zr 4d": 0.34, "Ru 4d": 0.32}}, "ground_state": {"method": "r²SCAN", "program": "our DFT code", "energy_above_hull_meV_per_atom": 40, "magnetic_order": "none"}, "notes_on_the_results": {"notes": ["Within 1.5 eV of the Fermi level the density of states, per eV and atom and averaged over about 0.1 eV, is highest (2.49) at −1.20 eV. It stays above half of that from −2.43 to −0.98 eV, which reaches beyond those 1.5 eV. Within 1.5 eV of the Fermi level it is lowest (0.22) at +0.85 eV.", "The remaining notes are on the crystal's structure and ground state.", "The crystal lies 40 meV per atom above another structure of this formula, one from OQMD in space group P4/mmm."]}, "run_times": {"this_property": ["Our DFT code, r²SCAN single point with density of states (4 atoms, 9×9×9 k-mesh, 17×17×17 k-mesh for the density of states): 8 s on 4 vCPUs (AMD EPYC)."]}}